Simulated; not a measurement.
{"formula": "LaTe2", "space_group": "Immm", "property": "band gap", "method": {"name": "HSE06, without phonons or spin–orbit coupling, but for the values that name the coupling", "program": "dft", "known_error": "In our tests on 27 semiconductors to which it gave under 1 eV, HSE06 missed the measured gap by 0.2 eV on average."}, "notes": ["HSE06's band edges were sought on its k-mesh, at points where the ground state's bands lie at or near their edges, and where its own levels pointed to a narrower gap. So a place that symmetry doesn't fix is usually taken from those bands, and is only rough.", "The change that spin–orbit coupling makes to the gap is from HSE06 made self-consistent with it.", "In our tests on 16 gaps under 4 eV, HSE06 with the coupling was 0.2 eV narrower than measured on average, and it can be 1 eV narrower in an ionic crystal.", "Coordinates of k are in the reciprocal axes of the conventional cell.", "The remaining notes are on the crystal's structure and ground state.", "The ground state's two gaps alone don't show whether spin–orbit coupling has inverted the bands."], "structure": {"cell": {"a": 4.55, "b": 6.313, "c": 14.764}, "sites": [["La", "4i", 0, 0, 0.3517], ["Te", "4g", 0, 0.2805, 0], ["Te", "4j", 0.5, 0, 0.2028]], "relaxed_in": "r²SCAN+rVV10", "starting_structure": "a calculated one from the Alexandria database"}, "values": {"band_gap_eV": 0.43, "gap_type": "indirect", "valence_top_at": "zone-boundary point k = (0, 0, 1)", "conduction_bottom_at": "near k = (0, 0.49, 0)", "least_direct_gap_eV": 0.82, "least_direct_gap_at": "near k = (0, 0.48, 0)", "band_gap_with_spin_orbit_eV": 0.34, "least_direct_gap_with_spin_orbit_eV": 0.61}, "ground_state": {"method": "r²SCAN+rVV10", "program": "dft", "energy_above_hull_meV_per_atom": 80, "band_gap_eV": 0.14, "band_gap_with_spin_orbit_eV": 0.08, "magnetic_order": "none"}, "notes_on_the_results": {"notes": ["The remaining notes are on the crystal's structure and ground state.", "The crystal's relaxation began in space group C2/m with 6 atoms in the primitive cell, and ended within 0.03 Å of the higher symmetry of space group Immm.", "The crystal lies 80 meV per atom above another structure of this formula, one from the Materials Project in space group P4bm."]}, "run_times": {"this_property": ["HSE06 single point with band energies, 9 runs (6 atoms): from 15 s (72 k-points, bands at 10 k-points) to 29 s (48 k-points, bands at 14 k-points) on 16 vCPUs, summing to 3.5 min.", "HSE06+SOC single point with band energies, 3 runs (6 atoms, 48 k-points): from 2.2 min (bands at 15 k-points) to 3.5 min (bands at 2 k-points) on 16 vCPUs, summing to 8.2 min.", "Together these used 3.1 vCPU-hours."]}}